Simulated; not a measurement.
{"formula": "Y3Ag4Si4", "space_group": "Immm", "property": "Bader charges", "method": {"name": "r²SCAN, with Bader's analysis of the density", "program": "our DFT code", "known_error": "In our tests on over 100 crystals, our DFT code's and VASP's mean charges of an element differed by 0.01 e in the median, and by about 0.3 e at most, in perchlorates, where our DFT code's match a calculation with all the electrons."}, "notes": ["Sites are numbered by element in the order of the structure's list, and are given only where an element's atoms differ by 0.05 e or more.", "A Bader charge is not an oxidation state: in a salt it's usually smaller, and in an alloy it also counts how the atoms share the space.", "Our own script averages the atoms' charges, and gives any maximum of the density on a bond between two like atoms of a non-metal or metalloid to those atoms.", "Electrons between the atoms, as in an electride, count as an atom's unless the density has a maximum there."], "values": {"mean_charges_e": {"Y": 1.7, "Ag": -0.5, "Si": -0.77}, "charges_of_unlike_sites_e": {"Si1": -1.04, "Si2": -0.5}, "mean_basin_volumes_Å3": {"Y": 15.7, "Ag": 19.7, "Si": 21.4}}, "structure": {"cell": {"a": 4.271, "b": 6.986, "c": 14.18}, "sites": [["Y", "2a", 0, 0, 0], ["Y", "4j", 0.5, 0, 0.3737], ["Ag", "8l", 0, 0.3026, 0.3312], ["Si", "4h", 0, 0.175, 0.5], ["Si", "4i", 0, 0, 0.2159]], "relaxed_in": "r²SCAN", "starting_structure": "a calculated one, made by putting other elements into a structure from the Materials Project or the Crystallography Open Database and relaxing it with the learned potential PET-OMat"}, "ground_state": {"method": "r²SCAN", "program": "our DFT code", "energy_above_hull_meV_per_atom": 4, "magnetic_order": "none"}, "run_times": {"this_property": ["Our DFT code, r²SCAN single point with Bader charges (11 atoms, 432 k-points): 29 s on 4 vCPUs (AMD EPYC)."]}}